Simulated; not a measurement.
{"title": "HF replacing OH on (*O)₃Si(OH), with H₂O as the proton's relay, on amorphous SiO₂ with 1.4 free OH per nm², at site 2", "sort": "exchange of an end group", "process": "chemical etching, by neutral molecules or atoms in a vacuum, with no ions, light or solvent", "equation": "(*O)₃Si(OH) + HF(g) + H₂O(g) → (*O)₃SiF + H₂O(g) + H₂O(g)", "notation": "A star marks an atom that is bound to the rest of the solid, a dot a dangling bond, and (g) one molecule or atom in the gas.", "surface": "amorphous SiO₂ with 1.4 free OH per nm². The values are those of this slab's site 2 alone, and a glass's other sites can differ widely, even with the same formula.", "molecules": ["HF, hydrogen fluoride", "H₂O, water"], "series": [{"series": "A molecule breaks one of a surface atom's bonds (the etchant: HF; the surface: amorphous SiO₂ with 1.4 free OH per nm²; the site: 2; the bond: to OH; the atom's end groups: (OH); the atom's bonds to the solid: 3)", "what_changes": "the proton's relay", "here": "H₂O"}, {"series": "A molecule breaks one of a surface atom's bonds (the etchant: HF; the proton's relay: H₂O; the atom's end groups: (OH); the atom's bonds to the solid: 3; the kind of bond: an end group's)", "what_changes": "the surface and its site", "here": "amorphous SiO₂ with 1.4 free OH per nm²; site 2; (*O)₃Si(OH); bond to OH"}], "method": {"slab": "The slab was cut from a glass that the learned potential PET-MAD-S 1.6 quenched from the melt, and that r²SCAN+rVV10 relaxed to zero stress. Its lower part is held, and the cut bonds there are capped with H or OH. That potential chose which silanols to condense, and annealed the top, and r²SCAN+rVV10 then chose among several forms. For this record DFT relaxed all but the 34 held atoms of the slab's 95 (Si₂₉H₈O₅₈), in a periodic cell of 12.05 by 12.04 Å at 91° (1.45 nm²) that is 25 Å high. The cell's sides and the held atoms' places were set beforehand, with our DFT code, another plane-wave PAW code.", "dft": "Plane-wave PAW DFT in VASP 6.6.1, with a cutoff of 500 eV, the Γ point alone, Gaussian smearing of 0.01 eV and a dipole correction. Each gas is one molecule in a box, at the same cutoff. The PAW datasets are VASP's F_GW_new, H_GW, O_GW_new and Si, whose projectors are applied in real space on slabs. Structures were converged on r²SCAN+rVV10's own forces, to 0.03 eV/Å unless a doubt says otherwise, by our optimiser, in which a learned potential only chooses the next point. Each energy is then a single point from a fresh start, with its total moment held at a whole number. Where a closed shell on a slab had orbitals that polarise easily, or a narrow gap, a start with opposed moments was tried too, and a triplet if that won, if the gap was narrow or, in r²SCAN+rVV10, if one atom had filled and empty levels close together. A molecule with a small gap was tried at other total moments. Other methods began from r²SCAN+rVV10's moments, and on a slab kept an open shell's total. The lowest state is given, and that search can miss a lower one. The values in HSE06-D3(BJ), rev-vdW-DF2 and RPBE are such single points on r²SCAN+rVV10's structures, and not those methods' own minima or saddles. RPBE has no dispersion term, so can put a state that dispersion binds, as it does a large adsorbed molecule, far too high. Short launches in RPBE start each run, seed its spins, and print the charges of r²SCAN+rVV10's orbitals, which they then hold still. Their energies and forces, of which VASP can warn, aren't used. HSE06's exact exchange is on VASP's coarser grid (PRECFOCK = Fast), which by an estimate puts about 1% of such cases off by 0.02 to 0.05 eV, or over 10% of a small value.", "search": "Paths were searched with the potential PET-MAD (PET-MAD-S 1.6, learned from r²SCAN without spin), with D3(BJ) added. From 1 choice of reacting atoms it relaxed 179 poses with the bonds half made, tried to climb from 26 of them to saddles, and drove the bonds from 16 other starts, and found 30 paths, repeats included. 9 of the lowest paths were then tried in DFT. The record gives one that runs downhill from the gas if there is one, and otherwise the lowest, preferring those without side reactions. Each saddle has a negative curvature in DFT, and was followed down on both sides. A lower path, or another reaction altogether, may exist. Any barrier between the gas and the path's start wasn't searched for in DFT. Beside those counts, a second search from 40 new starts, with another learned potential, offered DFT two further paths. The path that is given came from it. The lowest product was also sought by a second search, from new starts. Adsorbed forms were then sought again, by 236 relaxations on PET-MAD, this time also keeping those in which a proton passes to a base. DFT relaxed none of the new forms. DFT also relaxed an adsorbed form that an earlier search had met on this surface, for this step or another. That gave the adsorbed complex.", "clusters": "A value “on a cluster” is the slab's in HSE06-D3(BJ), plus the named method's less HSE06-D3(BJ)'s on H15FO11Si5, which is cut from each structure around the reacting atoms, with H on its 11 cut bonds. A gas is its own cluster. Those runs are PySCF's, all-electron and scalar-relativistic (X2C), with density fitting and no counterpoise correction. The functionals are in x2c-TZVPPall with added diffuse functions, and the VV10 and rVV10 terms are evaluated on densities that were converged without them. Whatever the cluster leaves out, such as most of a molecule's binding by dispersion, stays the hybrid's. As a test of the cut, the change from r²SCAN+rVV10 to HSE06-D3(BJ) in the barrier differs by 0.07 eV between cluster and slab, or 10% of that value. In six steps of deposition, ωB97M-V's values on a cluster lay a mean 0.07 eV (6%) from its values on the whole slab in our DFT code, mostly binding more, and 0.19 eV (25%) for one adsorption.", "zero_point_terms": "They are harmonic, from the vibrations of 11 atoms at and around the reacting bonds, with all the others held. DFT's are from central differences of 0.03 Å, which soften the turning of an X–H, so that a free H₂'s or HF's reads up to about 200i cm⁻¹. "}, "known_errors": ["Where 17 saddles from the same search were set against experiments, mostly for small molecules on silicon and metals, r²SCAN+rVV10's energy from the gas was off by 0.38 eV on average (70% of their mean size), and too low in 16. Against seven measured activation energies of eliminations from silanes, halodisilanes and germanes in the gas, r²SCAN+rVV10 with zero-point terms was off by 0.18 eV on average (8%), and missed our mark on the changes between like reactions (0.28 eV off, or about 100% of their mean size). On those molecules ωB97M-V (7%) and CCSD(T) (5%) met our marks. The highest step of one atom's removal didn't predict the measured activation energies of eight whole etches of Si and SiO₂, and missed our mark. Three of those, all by halogens or their atoms, had a stage for which no path to a stable product was found, and the other five were off by 0.8 eV on average (about 80%). These checks, and any counts of repeated searches, are from calculations in our DFT code, another code. The quickest 26 of 28 steps that were searched afresh in both codes had the same sort of outcome, though in one a search found only a part of the path. Their r²SCAN+rVV10 barriers and other energies differed by a mean 0.018 eV (under 2%), and by at most 0.05 eV but for two reaction energies (0.13 and 0.28 eV), whose searches probably found different products. The other 2 weren't compared.", "In a random 44 steps with a whole barrier, a harder search from another seed moved that by a mean 0.04 eV (3%), and lowered no highest saddle by over 0.05 eV, but in two it found only a barrier 0.3 or 0.5 eV (5 or 48%) higher. Of eight with a partial or stray path, it lowered one by 1.05 eV (75% of those barriers' mean). Of 11 with no barrier, it gave a saddle in one. ", "Energies are electronic ones, extrapolated to no smearing, with no zero-point, thermal or entropy terms and no spin–orbit coupling. They hold for this slab and coverage, and the slab's size wasn't varied for this case.", "A lower adsorbed form may still lie nearby. "], "doubts": ["This is one patch of 1.5 nm² of one glass, whose sites differ from each other and from other patches'. It has strained small rings, and hollows about 5 Å deep. Its two silanols are a vicinal pair, with no hydrogen bond. One top Si is strongly flattened, and may be unusually reactive.", "Some of these results are doubtful; see the notes after them."], "reacting_bonds": {"mechanism_searched": "The reacting Si atom gains F, and the O atom from which it parts gains H. The proton goes by way of H₂O, which takes it and gives up one of its own.", "site_and_mechanism": "by a relay", "bonds_to_form": ["Si72–F96", "O98–H97", "O91–H99"], "bonds_to_break": ["F96–H97", "O98–H99", "Si72–O91"]}, "outcome": "Two saddles were found on the path. The step's largest rise is from the adsorbed complex to the products apart.", "values": [{"quantity": "barrier"}, {"quantity": "saddle's energy from the gas", "definition": "The energy of saddle 1 less that of the reactants apart. It's negative where the saddle lies below the gas's level.", "eV": {"r²SCAN+rVV10": -0.54, "HSE06-D3(BJ)": -0.32, "rev-vdW-DF2": -0.45, "RPBE": 0.46, "ωB97M-V on a cluster": -0.29}, "agreement": "The slab's 3 methods with dispersion agree on the sign, and span 0.22 eV, or 41% of r²SCAN+rVV10's value. RPBE, without dispersion, has the opposite sign to r²SCAN+rVV10.", "zero_point_term_to_add_eV": {"r²SCAN+rVV10": 0.18}}, {"quantity": "reverse barrier"}, {"quantity": "largest rise"}, {"quantity": "adsorption energy"}, {"quantity": "reaction energy", "definition": "The energy of the products apart less that of the reactants apart. It's negative where the step releases energy. The surface after was relaxed from this path's end, and may not be in its lowest form.", "eV": {"r²SCAN+rVV10": -0.42, "HSE06-D3(BJ)": -0.38, "rev-vdW-DF2": -0.38, "RPBE": -0.46, "ωB97M-V on a cluster": -0.4}, "agreement": "The slab's 3 methods with dispersion agree on the sign, and span 0.04 eV, or 10% of r²SCAN+rVV10's value. RPBE, without dispersion, has the same sign as r²SCAN+rVV10.", "zero_point_term_to_add_eV": {"r²SCAN+rVV10": 0.03}}, {"quantity": "reaction energy before anything leaves", "definition": "The energy of the path's end less that of the reactants apart.", "eV": {"r²SCAN+rVV10": -1.3, "HSE06-D3(BJ)": -1.09, "rev-vdW-DF2": -1.11, "RPBE": -0.21, "ωB97M-V on a cluster": -1.15}, "agreement": "The slab's 3 methods with dispersion agree on the sign, and span 0.21 eV, or 16% of r²SCAN+rVV10's value. RPBE, without dispersion, has the same sign as r²SCAN+rVV10.", "zero_point_term_to_add_eV": {"r²SCAN+rVV10": 0.15}}, {"quantity": "desorption energy of what leaves", "definition": "The energy of the products apart less that of the path's end. It includes the surface's relaxation afterwards, and no barrier to it was searched for.", "eV": {"r²SCAN+rVV10": 0.88, "HSE06-D3(BJ)": 0.71, "rev-vdW-DF2": 0.73, "RPBE": -0.25, "ωB97M-V on a cluster": 0.75}, "agreement": "The slab's 3 methods with dispersion agree on the sign, and span 0.17 eV, or 19% of r²SCAN+rVV10's value. RPBE, without dispersion, has the opposite sign to r²SCAN+rVV10.", "zero_point_term_to_add_eV": {"r²SCAN+rVV10": -0.13}}], "notes": ["Where two minima follow each other on the path, the saddle between them wasn't located. They can differ in conformation or in bonding.", "A separate search over sites and conformers found no product of this equation alone that lies more than 0.05 eV below this path's."], "states": {"about": "All of these are r²SCAN+rVV10's, unless a key names another method. An atom's number is its place in the cell, and a bonded neighbour is any atom within about 1.3 times the sum of the covalent radii, which at a saddle can be a mere contact. Energies count from the surface before the step, with any arriving gas far away. An imaginary wavenumber is from DFT's curvature along a direction that the optimiser's model gave, so its size is roughly a lower limit. Stiff vibrations are the harmonic ones above 1300 cm⁻¹, of the atoms around the reacting bonds alone. A slab's gap and edges are those of the whole thin slab at its k-points, surface states and underside included, so they aren't the material's own. Where a molecule has no bound empty level, its LUMO is a state of its box. The dipole is the whole cell's, and is positive where its positive end is on top. Bader's charges are from VASP's smooth valence density, in basins that critic2 found, and in tests lay up to 0.23 e from those of our DFT code (about 6% of Si's, and 10% of H's). ", "in_order": [{"state": "the surface before the step", "is": "a minimum", "lengths_Å": {"Si72–O91": 1.62}, "stiff_vibrations_per_cm": [3860], "bonded_neighbours_Å": {"Si72": "O91 1.62, O60 1.64, O70 1.64, O93 1.66", "O91": "H92 0.96, Si72 1.62"}, "bader_charges_e": {"Si72": 3.25, "O91": -1.47}, "gap_eV": {"r²SCAN+rVV10": 5.79, "HSE06-D3(BJ)": 6.9}, "band_edges_from_the_vacuum_eV": {"r²SCAN+rVV10": {"highest_filled": -8.0, "lowest_empty": -2.21}, "HSE06-D3(BJ)": {"highest_filled": -8.95, "lowest_empty": -2.05}}, "dipole_e_Å": -0.42}, {"state": "the first arriving gas", "is": "a molecule of HF", "lengths_Å": {"F96–H97": 0.92}, "stiff_vibrations_per_cm": [4055], "bonded_neighbours_Å": {"F96": "H97 0.92", "H97": "F96 0.92"}, "homo_lumo_gap_eV": {"r²SCAN+rVV10": 9.72, "HSE06-D3(BJ)": 10.73}}, {"state": "the second arriving gas", "is": "a molecule of H₂O", "lengths_Å": {"O98–H99": 0.96}, "stiff_vibrations_per_cm": [1629, 3778, 3882], "bonded_neighbours_Å": {"O98": "H99 0.96, H100 0.96", "H99": "O98 0.96"}, "bader_charges_e": {"O98": -1.25, "H99": 0.62}, "homo_lumo_gap_eV": {"r²SCAN+rVV10": 7.19, "HSE06-D3(BJ)": 7.95}}, {"state": "the adsorbed complex", "is": "a minimum off the path, the lowest that was found with the gas whole, which may lie at another site", "lengths_Å": {"O98–H97": 1.48, "F96–H97": 0.99, "O98–H99": 0.98, "F96–H92": 1.81, "H99–O90": 1.84}, "stiff_vibrations_per_cm": [1625, 2676, 3535, 3569, 3671], "bonded_neighbours_Å": {"O90": "Si69 1.66, Si71 1.78", "H92": "O91 0.97", "F96": "H97 0.99", "H97": "F96 0.99", "O98": "H100 0.97, H99 0.98", "H99": "O98 0.98"}, "bader_charges_e": {"O90": -1.6, "H92": 0.7, "F96": -0.82, "H97": 0.76, "O98": -1.3, "H99": 0.68, "sum over the atoms from the gas": -0.02}, "gap_eV": {"r²SCAN+rVV10": 5.6, "HSE06-D3(BJ)": 6.74}, "dipole_e_Å": -0.71, "other_bonds_since_the_reactants": "O50–Si71 formed"}, {"state": "the path's start", "is": "a minimum", "energy_eV": -1.07, "lengths_Å": {"Si72–F96": 4.1, "O98–H97": 1.52, "O91–H99": 1.87, "F96–H97": 0.98, "O98–H99": 0.98, "Si72–O91": 1.64}}, {"state": "saddle 1", "is": "a saddle", "energy_eV": -0.54, "lengths_Å": {"Si72–F96": 1.85, "O98–H97": 1.11, "O91–H99": 1.47, "F96–H97": 1.27, "O98–H99": 1.05, "Si72–O91": 1.69}, "angles_deg": {"H97–F96–Si72": 110, "O91–Si72–F96": 84, "F96–H97–O98": 157, "H99–O98–H97": 90, "O98–H99–O91": 150, "Si72–O91–H99": 113}, "imaginary_wavenumber_per_cm": 274, "stiff_vibrations_per_cm": [1403, 1485, 1662, 1865, 2535, 3595, 3759], "bonded_neighbours_Å": {"Si72": "O70 1.68, O93 1.68, O91 1.69, O60 1.73, F96 1.85", "O91": "H92 0.97, Si72 1.69", "F96": "Si72 1.85", "H97": "O98 1.11", "O98": "H100 0.97, H99 1.05, H97 1.11", "H99": "O98 1.05"}, "bader_charges_e": {"Si72": 3.27, "O91": -1.45, "F96": -0.81, "H97": 0.71, "O98": -1.27, "H99": 0.69}, "gap_eV": {"r²SCAN+rVV10": 5.44, "HSE06-D3(BJ)": 6.53}, "dipole_e_Å": -0.33, "other_bonds_since_the_reactants": "O50–Si71 formed"}, {"state": "intermediate 1", "is": "a minimum", "lengths_Å": {"Si72–F96": 1.68, "O98–H97": 0.97, "O91–H99": 1.03, "F96–H97": 1.91, "O98–H99": 1.5, "Si72–O91": 1.78}, "other_bonds_since_the_reactants": "O50–Si71 formed"}, {"state": "intermediate 2", "is": "a minimum", "energy_eV": -0.88, "lengths_Å": {"Si72–F96": 1.64, "O98–H97": 0.96, "O91–H99": 1.04, "F96–H97": 3.35, "O98–H99": 1.5, "Si72–O91": 1.8}, "other_bonds_since_the_reactants": "O50–Si71 formed"}, {"state": "saddle 2", "is": "a saddle", "energy_eV": -0.74, "lengths_Å": {"Si72–F96": 1.63, "O98–H97": 0.96, "O91–H99": 0.99, "F96–H97": 2.57, "O98–H99": 1.74, "Si72–O91": 1.94}, "angles_deg": {"H97–F96–Si72": 100, "O91–Si72–F96": 79, "F96–H97–O98": 97, "H99–O98–H97": 110, "O98–H99–O91": 148, "Si72–O91–H99": 102}, "stiff_vibrations_per_cm": [1634, 1678, 3253, 3540, 3654, 3812], "bonded_neighbours_Å": {"Si72": "F96 1.63, O93 1.68, O70 1.69, O60 1.73, O91 1.94", "O91": "H92 0.97, H99 0.99, Si72 1.94", "F96": "Si72 1.63", "H97": "O98 0.96", "O98": "H97 0.96, H100 0.98", "H99": "O91 0.99"}, "bader_charges_e": {"Si72": 3.27, "O91": -1.4, "F96": -0.84, "H97": 0.65, "O98": -1.33, "H99": 0.72}, "gap_eV": {"r²SCAN+rVV10": 5.55, "HSE06-D3(BJ)": 6.68}, "dipole_e_Å": -0.68, "other_bonds_since_the_reactants": "O50–Si71 formed"}, {"state": "the path's end", "is": "a minimum", "energy_eV": -1.3, "lengths_Å": {"Si72–F96": 1.58, "O98–H97": 0.96, "O91–H99": 0.96, "F96–H97": 2.05, "O98–H99": 5.26, "Si72–O91": 3.25}, "stiff_vibrations_per_cm": [1634, 1645, 3716, 3732, 3819, 3835], "bonded_neighbours_Å": {"Si72": "F96 1.58, O60 1.62, O70 1.63, O93 1.65", "O91": "H99 0.96, H92 0.97", "F96": "Si72 1.58", "H97": "O98 0.96", "O98": "H97 0.96, H100 0.97", "H99": "O91 0.96"}, "bader_charges_e": {"Si72": 3.27, "O91": -1.25, "F96": -0.84, "H97": 0.63, "H99": 0.61}, "gap_eV": {"r²SCAN+rVV10": 5.24, "HSE06-D3(BJ)": 6.43}, "dipole_e_Å": -0.52, "other_bonds_since_the_reactants": "O50–Si71 formed"}, {"state": "the surface after the step", "is": "a minimum", "lengths_Å": {"Si72–F96": 1.58}, "bonded_neighbours_Å": {"Si72": "F96 1.58, O60 1.63, O70 1.63, O93 1.65", "F96": "Si72 1.58"}, "bader_charges_e": {"Si72": 3.26, "F96": -0.83}, "gap_eV": {"r²SCAN+rVV10": 5.84, "HSE06-D3(BJ)": 6.95}, "band_edges_from_the_vacuum_eV": {"r²SCAN+rVV10": {"highest_filled": -8.04, "lowest_empty": -2.2}, "HSE06-D3(BJ)": {"highest_filled": -8.97, "lowest_empty": -2.02}}, "dipole_e_Å": -0.42}, {"state": "the first leaving gas", "is": "a molecule of H₂O", "lengths_Å": {"O91–H99": 0.96}, "stiff_vibrations_per_cm": [1637, 3787, 3890], "bonded_neighbours_Å": {"O91": "H99 0.96, H92 0.96", "H99": "O91 0.96"}, "bader_charges_e": {"O91": -1.25, "H99": 0.63}, "homo_lumo_gap_eV": {"r²SCAN+rVV10": 7.19, "HSE06-D3(BJ)": 7.96}}, {"state": "the second leaving gas", "is": "a molecule of H₂O", "lengths_Å": {"O98–H97": 0.96}, "stiff_vibrations_per_cm": [1636, 3783, 3887], "bonded_neighbours_Å": {"H97": "O98 0.96", "O98": "H100 0.96, H97 0.96"}, "bader_charges_e": {"H97": 0.62, "O98": -1.25}, "homo_lumo_gap_eV": {"r²SCAN+rVV10": 7.19, "HSE06-D3(BJ)": 7.96}}]}, "structures": {"about": "Positions in Å of the reacting groups and the atoms that hold them, with the vacuum along +z. The minima and saddles are r²SCAN+rVV10's. The slab is periodic in its plane, so two bonded atoms may be printed a cell apart.", "the path's start": "O60 8.00 5.88 13.14; O70 9.78 6.07 15.05; Si72 8.24 5.67 14.74; O91 7.43 6.79 15.61; H92 6.48 6.70 15.72; O93 7.67 4.19 15.24; F96 10.88 6.52 17.76; H97 10.25 7.24 17.56; O98 9.27 8.32 17.13; H99 8.55 7.89 16.62; H100 9.70 8.92 16.51", "saddle 1": "O60 7.94 5.86 13.18; O70 9.66 6.35 14.91; Si72 8.07 5.79 14.90; O91 6.97 7.05 15.18; H92 6.59 7.43 14.37; O93 7.45 4.25 15.15; F96 8.26 5.79 16.74; H97 8.20 6.98 17.17; O98 7.89 8.04 17.20; H99 7.37 7.91 16.30; H100 8.66 8.60 17.02", "saddle 2": "O60 7.94 5.91 13.22; O70 9.72 6.03 14.90; Si72 8.05 5.74 14.93; O91 6.33 6.61 14.95; H92 5.99 6.73 14.05; O93 7.51 4.18 15.24; F96 8.00 6.32 16.46; H97 8.27 8.83 15.98; O98 7.71 8.85 15.19; H99 6.56 7.54 15.23; H100 7.73 9.77 14.86", "the path's end": "O60 8.01 5.89 13.13; O70 9.74 5.98 15.10; Si72 8.19 5.64 14.73; O91 5.04 5.24 14.03; H92 4.65 5.55 13.21; O93 7.65 4.17 15.23; F96 7.32 6.65 15.58; H97 8.20 8.48 15.32; O98 8.77 8.79 14.61; H99 4.52 5.69 14.72; H100 8.51 9.71 14.46"}, "notes_on_the_results": {"doubts": ["By saddle 1, O50–Si71 formed too. The equation doesn't show that, and the energies include it."]}, "run_times": ["search for the step's paths with the learned potential PET-MAD and D3(BJ) (100 atoms): 9,173 s on 16 vCPUs (AMD EPYC).", "starts for a second search with the learned potential PET-MAD and D3(BJ) (100 atoms): 405 s on 8 vCPUs (AMD EPYC).", "searches for saddles and their ends with a learned potential, and not DFT (100 atoms): 163 s on one shared H100.", "single points on a second search's paths with the learned potential PET-MAD and D3(BJ) (100 atoms): 202 s on 4 vCPUs (AMD EPYC).", "search for the lowest product with the learned potential PET-MAD and D3(BJ), 2 runs (97 to 100 atoms): 148 to 199 s each on 16 vCPUs (Intel Xeon).", "first guesses at the step's saddles with the learned potential PET-MAD and D3(BJ) (97 atoms): 312 s on 16 vCPUs (Intel Xeon).", "relaxations with a learned potential, and not DFT (94 atoms): 20 s on one shared H100.", "checks of the proposed structures with the learned potential PET-MAD and D3(BJ) (97 atoms): 60 s on 8 vCPUs (AMD EPYC).", "search for adsorbed complexes with the learned potential PET-MAD and D3(BJ), 2 runs (100 atoms): 588 to 691 s each on 16 vCPUs (AMD EPYC).", "single points of a molecule or a capped cluster in HSE06-D3(BJ), ωB97M-V, r²SCAN+rVV10, in a triple-zeta basis, in PySCF, 6 runs (26 to 32 atoms): 302 to 660 s each on 16 vCPUs (AMD EPYC, Intel Xeon).", "single points of a molecule or a capped cluster in HSE06-D3(BJ), ωB97M-V, r²SCAN+rVV10, in a triple-zeta basis, in PySCF, 4 runs (2 to 3 atoms): 8 to 12 s each on 8 vCPUs (AMD EPYC)."]}